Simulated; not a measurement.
{"material": "amorphous In₈₈Ga₆Si₆ oxide", "nominal_atomic_percent": {"Ga": 2.37, "In": 34.78, "O": 60.47, "Si": 2.37}, "how_its_cells_were_made": "The learned potential PET-MAD-S 1.6 cooled 6 melts of about 100 atoms (starting temperature 3100 to 3500 K) at 68 to 220 K/ps, with its pressure corrected to DFT's, to 45% of their starting temperature, and then to 300 K in a few ps. VASP, in r²SCAN+rVV10 without spin, then relaxed each glass's atoms and volume at 0 K. Springs kept the hot anions from pairing. So fast a quench leaves more disorder than a real glass has, and the composition may really crystallise or unmix.", "cell": "Number 4 of 6. One cell's values scatter about the glass's.", "atoms_in_the_cell": {"Ga": 3, "In": 35, "O": 61, "Si": 2}, "structure": {"method": "A learned potential's quench, last relaxed in r²SCAN+rVV10 by our DFT code.", "cubic_cell_side_angstrom": 11.07, "positions_angstrom": {"Ga": [[6.28, 4.5, 0.94], [7.01, 10.14, 10.93], [1.42, 2.34, 5.83]], "In": [[9.3, 1.02, 6.31], [4.36, 2.41, 5.2], [1.17, 10.99, 8.95], [10.65, 2.77, 3.34], [3.6, 6.61, 1.59], [0.07, 4.86, 0.62], [0.81, 1.25, 0.79], [2.34, 2.87, 8.43], [2.89, 5.6, 6.82], [8.95, 10.88, 2.65], [4.4, 8.46, 8.87], [9.54, 6.28, 8.91], [6.56, 1.66, 8.22], [4.17, 8.38, 4.98], [1.08, 8.35, 6.65], [6.61, 10.41, 5.67], [1.14, 10.78, 4.32], [9.38, 7.91, 0.66], [8.68, 5.54, 3.09], [0.13, 7.75, 3.26], [3.67, 10.89, 6.95], [1.87, 6.64, 9.8], [3.05, 3.55, 1.45], [4.26, 0.74, 10.5], [4.17, 0.28, 2.65], [2.42, 9.36, 0.97], [9.3, 9.81, 8.54], [8.61, 7.41, 5.77], [10.73, 4.81, 5.84], [7.17, 2.51, 3.65], [7.53, 4.29, 6.45], [6.61, 8.58, 2.9], [10.21, 2.62, 8.94], [4.89, 4.38, 9.33], [5.43, 5.46, 4.09]], "O": [[8.05, 1.71, 1.91], [0.3, 9.24, 8.28], [10.27, 0.61, 8.23], [4.29, 2.21, 9.01], [7.54, 3.56, 11.03], [0.44, 3.28, 7.27], [1.05, 10.46, 10.97], [5.21, 10.01, 4.06], [8.74, 9.59, 10.51], [0.97, 6.29, 6.49], [3.43, 10.39, 9.03], [5.16, 1.93, 3.29], [9.48, 3.85, 1.73], [6.35, 0.51, 9.99], [1.13, 1.96, 9.83], [3.04, 3.51, 6.4], [2.56, 9.55, 5.67], [0.96, 3.19, 1.67], [6.1, 8.61, 10.25], [2.27, 10.54, 2.68], [4.78, 3.76, 0.23], [5.54, 6.46, 9.06], [2.65, 1.3, 4.75], [7.81, 10.89, 7.34], [2.04, 7.79, 2.4], [5.37, 1.0, 6.48], [7.9, 7.22, 2.08], [2.02, 1.03, 7.31], [5.74, 6.27, 0.57], [10.11, 9.2, 2.16], [8.02, 6.69, 10.32], [6.03, 3.62, 5.14], [8.05, 0.7, 4.52], [9.15, 5.41, 7.06], [10.79, 0.84, 2.6], [6.82, 4.47, 2.67], [0.9, 3.74, 4.58], [10.94, 7.1, 10.27], [2.88, 4.9, 8.83], [4.43, 10.26, 0.87], [3.28, 7.83, 10.83], [7.19, 10.16, 1.7], [2.16, 5.34, 0.44], [0.03, 9.07, 4.94], [6.27, 3.75, 8.02], [7.71, 8.93, 4.69], [10.39, 4.52, 9.76], [5.08, 9.21, 6.86], [8.47, 2.56, 7.45], [11.02, 1.22, 5.23], [8.92, 7.96, 7.71], [10.4, 6.34, 1.85], [4.26, 6.4, 5.59], [9.71, 1.92, 10.94], [3.86, 4.88, 2.79], [8.99, 3.63, 4.49], [7.29, 5.97, 5.01], [10.03, 6.44, 4.52], [2.71, 7.52, 8.02], [3.07, 1.54, 1.0], [4.92, 7.4, 3.16]], "Si": [[6.43, 7.0, 10.33], [8.66, 2.74, 0.79]]}}, "density": {"method": "The volume that VASP's r²SCAN+rVV10 gave after the learned potential's quench.", "known_error": "It was 4% from the measured density (root mean square) in 45 oxide glasses and dense films.", "g_per_cm3": 6.44}, "thermal_conductivity": {"method": "Calculated by the harmonic theory of Allen and Feldman, in r²SCAN+rVV10 without spin, by our plane-wave PAW DFT code. That relaxed the cell's atoms again at its volume, to 0.003 eV/Å, and found its force constants by perturbation theory, at 500 eV and Γ. They were interpolated to 4×4×4 wavevectors, with the long-ranged forces of the Born charges. A mode's diffusivity sums its couplings to the others by the heat flux, and we gave that sum's delta function a Gaussian's standard deviation of 1 meV, which is four spacings of the lower half of the modes. The modes have Bose–Einstein statistics, and the structure is frozen at every temperature. Anharmonicity, the long free paths of sound waves, any electrons' heat and a film's interfaces are left out.", "known_error": "It usually reads low, and it failed its check on films. For about 55 bulk oxide glasses at room temperature, it gave a median 0.8 of the measured value, and 0.65 to 1.1 for eight in ten. About a quarter of those were measured as diffusivities, which we multiplied by our own heat capacities. For 19 oxide and nitride films the median was 0.8 too, but that range was 0.5 to 1.6, and it predicted the changes between one laboratory's films no better than assuming none. In–Zn and In–Ga–Zn oxides read 0.45 to 0.75, and no oxide of Hf or Zr could be checked. Other temperatures are nearly unchecked, and the cold values can be much lower still, as Si₃N₄'s was at 100 K.", "at_300_k_w_per_m_k": 0.738, "along_x_y_and_z_at_300_k_w_per_m_k": [0.718, 0.773, 0.723], "by_temperature_w_per_m_k": {"100 K": 0.425, "150 K": 0.552, "200 K": 0.639, "250 K": 0.698, "300 K": 0.738, "400 K": 0.786, "500 K": 0.811, "600 K": 0.826}}, "dielectric_response": {"method": "Perturbation theory in r²SCAN+rVV10 by our DFT code, on a shifted 2×2×2 mesh, with the ions' part from the harmonic modes at Γ. One soft mode can dominate that part in a cell.", "known_error": "These weren't themselves checked against measurements. In 356 oxide cells both constants were a median 2% above those of a method in VASP, whose static constant erred by about 25% against measured oxides. That one was 1.6 to 1.8 times too high for five of nine films with much La or Zr, and only 0.4 to 0.6 of the four highest measured constants, those of Nb₂O₅, SrTa₂O₆, LaLuO₃ and a bismuth borate.", "electronic_dielectric_constant": 4.22, "static_dielectric_constant": 14.2, "mean_born_charges_e": {"Ga": 3.0, "In": 3.21, "O": -2.1, "Si": 3.23}}, "notes_on_the_results": {"remarks": ["1 of the 6 melts showed Bragg peaks at first, and ended amorphous only when cooled again, faster."]}, "run_times": ["r²SCAN+rVV10 relaxation, perturbation theory with a field and Allen–Feldman sums in our DFT code (101 atoms): 703 s on 16 vCPUs (AMD EPYC)."]}